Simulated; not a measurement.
{"material": "amorphous Hf₀.₆Si₀.₄O₂ on InP", "family": "amorphous insulators on silicon, germanium and other cubic channels", "design": {"channel": "InP", "host": "Hf", "guest": "Si", "share": 0.4, "nitrogen": 0}, "what": "one periodic stack of amorphous Hf₀.₆Si₀.₄O₂ and InP(001), with two interfaces", "formula": "Hf30In48O112P40Si20", "method": "A stack is periodic, with two abrupt interfaces on InP(001), and has no native oxide, interlayer, hydrogen or fixed charge. Both of the channel's faces end in In. The insulator has just enough extra anions to take the electrons of the faces' cut bonds. The insulator was melted and quenched between the faces by the learned potential PET-MAD, with every mass set to 25 u, under restraints that keep the channel whole, its back bonds free of anions, the anions apart and the film unpolarised. Then r²SCAN relaxed it for up to about eight steps at one k-point, with the channel's inner planes held, and lined up the two sides by the potentials at their atoms. The insulator's edges are medians over 6 cells of the glass alone, which PET-MAD quenched and r²SCAN relaxed. They are from PBE0 with 1/ε∞ of exact exchange, in one snapshot of PET-MAD's zero-point and 300 K vibrations. The channel's edges are HSE06's at r²SCAN's lattice, with the valence edge raised as spin–orbit coupling raises r²SCAN's. The code is our DFT code, but for the channel's lattice and spin–orbit shift and the glass's ε∞, which are VASP's.", "check_against_measurements": {"summary": "This method failed its check, against internal photoemission from one group on 12 channels and photoemission from seven groups on silicon. Between channels, a change in the insulator's conduction edge over the channel's valence edge was 0.68 eV off (root mean square), where 0.5 was allowed and predicting no change gives 0.70. A change of insulator was 0.69 eV off for electrons, against 0.64, and 0.87 for holes, against 0.92. Without silica, both were about twice as far off as predicting no change. Against internal photoemission, the conduction edges of insulators other than silica lay 0.5 eV too low on silicon, on average, and 0.5 eV too high on germanium. Barriers for holes were 0.7 eV too high on average, and Al₂O₃'s and HfO₂'s on silicon 0.9 to 2.3 eV too high. Nine of the alloy channels weren't compared, SiGe among them. The channel's gap, which the barrier for electrons subtracts, is unchecked, as are the density, the permittivity and the bonds.", "properties": {}}, "caveats": ["The potential feels no long-range field, and it sets where the ions near the interface end up, and so the interface's dipole. Melting eight pairs again in r²SCAN moved their mean barriers by up to 0.7 eV, and the standard errors leave that out.", "A stack has a gap if r²SCAN gives it over 0.3 eV at its one k-point. The others are averaged in, and the mean is unsound if they are the majority.", "By our own rule, a cell is partly crystallised if its cations' strongest Bragg peak is over half a perfect crystal's. Glassy ones have 0.15 to 0.4 of it, and some lie between.", "The hybrid's gaps of these glasses can miss those of real films by about 2 eV either way. Silica's is 9.9 eV against a measured 8.9 (Afanas'ev and Stesmans, 2000)."], "this_stack": {"electron_barrier_ev": 3.248, "hole_barrier_ev": 2.798, "r2scan_gap_at_one_k_point_ev": 1.608}, "mean_of_all_stacks": {"electron_barrier_ev": 3.292, "hole_barrier_ev": 2.752, "percent_with_a_gap": 100.0}, "partly_crystallised": false, "strongest_bragg_peak_of_the_cations": 0.17, "mean_atom_of_the_channel_faces": {"bonds_to_insulator_anions": 2.375, "bonds_to_insulator_cations": 0.062, "bonds_along_the_face": 0.0, "share_with_under_four_bonds": 0.062}, "largest_force_left_ev_angstrom": 0.101, "quench_ps": 13.8, "structure_from_learned_potential": {"lattice_angstrom": [[11.81, 0.0, 0.0], [0.0, 11.81, 0.0], [0.0, 0.0, 33.726]], "sites_fractional": [["In", 0.9999, 0.9681, 0.4337], ["In", 0.2497, 0.2255, 0.4447], ["In", 0.9865, 0.5098, 0.4488], ["In", 0.2422, 0.7125, 0.4505], ["In", 0.5231, 0.9867, 0.4383], ["In", 0.7391, 0.2304, 0.4396], ["In", 0.531, 0.5103, 0.4329], ["In", 0.7308, 0.7661, 0.4346], ["P", 0.1225, 0.3708, 0.4027], ["P", 0.3815, 0.1156, 0.3988], ["P", 0.1353, 0.8522, 0.393], ["P", 0.3769, 0.6239, 0.3976], ["P", 0.6366, 0.3646, 0.3927], ["P", 0.8817, 0.119, 0.3977], ["P", 0.6237, 0.8769, 0.3844], ["P", 0.8685, 0.6212, 0.3962], ["In", 0.0038, 0.2535, 0.353], ["In", 0.2483, 0.9946, 0.3524], ["In", 0.9965, 0.744, 0.351], ["In", 0.2464, 0.4947, 0.3538], ["In", 0.4971, 0.2462, 0.3516], ["In", 0.7582, 0.0065, 0.3484], ["In", 0.4907, 0.7447, 0.3487], ["In", 0.7543, 0.4991, 0.3499], ["P", 0.125, 0.125, 0.3064], ["P", 0.375, 0.375, 0.3064], ["P", 0.125, 0.625, 0.3064], ["P", 0.375, 0.875, 0.3064], ["P", 0.625, 0.125, 0.3064], ["P", 0.875, 0.375, 0.3064], ["P", 0.625, 0.625, 0.3064], ["P", 0.875, 0.875, 0.3064], ["In", 0.0, 0.0, 0.2626], ["In", 0.25, 0.25, 0.2626], ["In", 0.0, 0.5, 0.2626], ["In", 0.25, 0.75, 0.2626], ["In", 0.5, 0.0, 0.2626], ["In", 0.75, 0.25, 0.2626], ["In", 0.5, 0.5, 0.2626], ["In", 0.75, 0.75, 0.2626], ["P", 0.125, 0.375, 0.2189], ["P", 0.375, 0.125, 0.2189], ["P", 0.125, 0.875, 0.2189], ["P", 0.375, 0.625, 0.2189], ["P", 0.625, 0.375, 0.2189], ["P", 0.875, 0.125, 0.2189], ["P", 0.625, 0.875, 0.2189], ["P", 0.875, 0.625, 0.2189], ["In", 0.0, 0.25, 0.1751], ["In", 0.25, 0.0, 0.1751], ["In", 0.0, 0.75, 0.1751], ["In", 0.25, 0.5, 0.1751], ["In", 0.5, 0.25, 0.1751], ["In", 0.75, 0.0, 0.1751], ["In", 0.5, 0.75, 0.1751], ["In", 0.75, 0.5, 0.1751], ["P", 0.125, 0.125, 0.1313], ["P", 0.375, 0.375, 0.1313], ["P", 0.125, 0.625, 0.1313], ["P", 0.375, 0.875, 0.1313], ["P", 0.625, 0.125, 0.1313], ["P", 0.875, 0.375, 0.1313], ["P", 0.625, 0.625, 0.1313], ["P", 0.875, 0.875, 0.1313], ["In", 0.996, 0.0035, 0.0876], ["In", 0.2436, 0.2571, 0.0878], ["In", 0.9983, 0.5037, 0.088], ["In", 0.2568, 0.7422, 0.0882], ["In", 0.504, 0.9979, 0.0871], ["In", 0.7537, 0.2472, 0.0872], ["In", 0.4956, 0.5064, 0.087], ["In", 0.7481, 0.7569, 0.0867], ["P", 0.1366, 0.3963, 0.0431], ["P", 0.3758, 0.13, 0.0436], ["P", 0.1176, 0.8599, 0.0493], ["P", 0.3884, 0.6419, 0.041], ["P", 0.6231, 0.3728, 0.0459], ["P", 0.8904, 0.1424, 0.0411], ["P", 0.6382, 0.894, 0.0404], ["P", 0.8787, 0.6322, 0.0442], ["In", 0.9995, 0.2988, 0.9977], ["In", 0.2248, 0.0092, 0.0157], ["In", 0.0083, 0.7479, 0.9965], ["In", 0.2648, 0.52, 0.9952], ["In", 0.4803, 0.2738, 0.002], ["In", 0.7827, 0.0092, 0.9957], ["In", 0.5213, 0.7678, 0.9952], ["In", 0.7243, 0.5287, 0.0094], ["O", 0.9979, 0.0214, 0.7162], ["O", 0.1283, 0.0186, 0.6424], ["O", 0.7062, 0.483, 0.5252], ["Si", 0.8497, 0.2293, 0.5276], ["O", 0.7756, 0.1101, 0.5255], ["O", 0.3555, 0.6374, 0.8063], ["O", 0.4727, 0.4394, 0.5566], ["Hf", 0.1255, 0.5664, 0.528], ["O", 0.2413, 0.0513, 0.7528], ["Si", 0.9649, 0.3143, 0.8742], ["O", 0.9372, 0.1406, 0.6424], ["O", 0.5874, 0.2337, 0.5338], ["O", 0.8015, 0.424, 0.7712], ["O", 0.714, 0.279, 0.6793], ["Si", 0.3615, 0.7603, 0.7812], ["Hf", 0.848, 0.8163, 0.9194], ["O", 0.413, 0.8399, 0.8164], ["O", 0.8673, 0.6239, 0.8064], ["Hf", 0.7993, 0.8099, 0.5993], ["O", 0.622, 0.1128, 0.4693], ["O", 0.1646, 0.1852, 0.8264], ["Hf", 0.5725, 0.8674, 0.9004], ["O", 0.7612, 0.1108, 0.9442], ["Hf", 0.8166, 0.0676, 0.8788], ["Si", 0.6165, 0.3675, 0.6657], ["O", 0.092, 0.3575, 0.8824], ["O", 0.9372, 0.2974, 0.8289], ["O", 0.2015, 0.1765, 0.5756], ["Si", 0.4341, 0.9752, 0.8232], ["O", 0.4331, 0.6821, 0.6678], ["O", 0.5905, 0.9319, 0.6701], ["O", 0.6849, 0.7703, 0.9363], ["O", 0.6243, 0.4267, 0.911], ["O", 0.856, 0.6334, 0.4963], ["Hf", 0.7974, 0.2363, 0.6286], ["O", 0.2373, 0.8062, 0.7707], ["O", 0.25, 0.7885, 0.5932], ["O", 0.9841, 0.6313, 0.66], ["Si", 0.7002, 0.8697, 0.6891], ["Si", 0.905, 0.6608, 0.8507], ["O", 0.2433, 0.666, 0.8907], ["O", 0.4869, 0.3303, 0.6758], ["Hf", 0.158, 0.9139, 0.7354], ["Si", 0.8771, 0.4504, 0.9397], ["O", 0.3076, 0.2942, 0.905], ["O", 0.4565, 0.566, 0.9208], ["O", 0.8056, 0.8876, 0.657], ["O", 0.2133, 0.4396, 0.5552], ["Si", 0.203, 0.2731, 0.7914], ["Si", 0.7228, 0.605, 0.5063], ["O", 0.6729, 0.7318, 0.6957], ["O", 0.8659, 0.864, 0.9778], ["O", 0.9915, 0.7311, 0.9344], ["Hf", 0.9546, 0.7799, 0.5027], ["O", 0.2792, 0.2329, 0.6595], ["Si", 0.2046, 0.9565, 0.4936], ["O", 0.1124, 0.2556, 0.9493], ["O", 0.2251, 0.4069, 0.7991], ["O", 0.4195, 0.1449, 0.7126], ["Si", 0.8743, 0.5408, 0.7677], ["O", 0.999, 0.4774, 0.7673], ["O", 0.8749, 0.8525, 0.4557], ["Si", 0.3305, 0.8759, 0.5673], ["Si", 0.0785, 0.6944, 0.6882], ["O", 0.0058, 0.5892, 0.8702], ["O", 0.9734, 0.8491, 0.6142], ["O", 0.5728, 0.0164, 0.5426], ["Hf", 0.6346, 0.6054, 0.9199], ["O", 0.4008, 0.9211, 0.6073], ["Si", 0.4119, 0.2125, 0.6702], ["Hf", 0.8767, 0.0056, 0.7561], ["Hf", 0.3317, 0.8015, 0.651], ["O", 0.1156, 0.6294, 0.7269], ["O", 0.7145, 0.1987, 0.8738], ["O", 0.1899, 0.0785, 0.4726], ["O", 0.6705, 0.6989, 0.5361], ["O", 0.3955, 0.4042, 0.975], ["O", 0.2767, 0.887, 0.6948], ["O", 0.8658, 0.3924, 0.8955], ["O", 0.1007, 0.2823, 0.7583], ["O", 0.4159, 0.4672, 0.8535], ["O", 0.3317, 0.2368, 0.7764], ["Hf", 0.5677, 0.0117, 0.6182], ["O", 0.4716, 0.1369, 0.6367], ["Hf", 0.7009, 0.2675, 0.9254], ["O", 0.005, 0.8933, 0.7779], ["O", 0.8482, 0.6054, 0.727], ["O", 0.5952, 0.6115, 0.9795], ["O", 0.0578, 0.3196, 0.604], ["O", 0.3194, 0.0287, 0.8404], ["O", 0.1537, 0.6505, 0.9776], ["Hf", 0.532, 0.6352, 0.7122], ["O", 0.0012, 0.4819, 0.9528], ["O", 0.1826, 0.702, 0.6548], ["O", 0.2543, 0.2969, 0.5005], ["Hf", 0.4457, 0.3949, 0.9159], ["O", 0.9475, 0.1888, 0.8948], ["O", 0.3143, 0.4974, 0.7363], ["O", 0.4519, 0.7468, 0.7462], ["O", 0.1891, 0.0838, 0.897], ["O", 0.7335, 0.9269, 0.8893], ["O", 0.7513, 0.9269, 0.7296], ["O", 0.6425, 0.8664, 0.5914], ["O", 0.2897, 0.8699, 0.471], ["O", 0.7857, 0.5482, 0.9487], ["O", 0.883, 0.0035, 0.8245], ["O", 0.4437, 0.4079, 0.4689], ["O", 0.6394, 0.5009, 0.6809], ["Hf", 0.1068, 0.6065, 0.9192], ["O", 0.85, 0.1658, 0.7597], ["O", 0.8031, 0.2911, 0.569], ["Si", 0.3628, 0.1146, 0.7543], ["Hf", 0.0265, 0.4589, 0.6346], ["Si", 0.185, 0.3392, 0.9181], ["Hf", 0.0872, 0.7321, 0.6022], ["Hf", 0.9244, 0.3089, 0.7726], ["O", 0.9409, 0.9735, 0.9096], ["O", 0.9835, 0.2077, 0.5305], ["Hf", 0.1511, 0.4661, 0.7368], ["O", 0.7843, 0.6588, 0.62], ["O", 0.7061, 0.1051, 0.6165], ["O", 0.4217, 0.8064, 0.5415], ["O", 0.7988, 0.6731, 0.8816], ["O", 0.6003, 0.8646, 0.4753], ["Si", 0.195, 0.0683, 0.8494], ["O", 0.2786, 0.5855, 0.5003], ["O", 0.0392, 0.4411, 0.504], ["Hf", 0.976, 0.9768, 0.6585], ["O", 0.2115, 0.466, 0.9351], ["O", 0.6544, 0.6165, 0.4631], ["O", 0.8664, 0.4344, 0.649], ["Hf", 0.1462, 0.1814, 0.6287], ["O", 0.948, 0.7984, 0.8502], ["O", 0.0711, 0.9111, 0.4907], ["O", 0.8588, 0.8335, 0.5454], ["O", 0.0619, 0.5681, 0.5891], ["O", 0.543, 0.7145, 0.8776], ["Hf", 0.7975, 0.5801, 0.6709], ["O", 0.5269, 0.9788, 0.8578], ["O", 0.045, 0.8256, 0.6959], ["Hf", 0.1263, 0.2914, 0.5423], ["O", 0.251, 0.9568, 0.5403], ["Hf", 0.0562, 0.0884, 0.9288], ["O", 0.0776, 0.6558, 0.4718], ["Hf", 0.3551, 0.4355, 0.5161], ["Hf", 0.6252, 0.3768, 0.5591], ["Si", 0.9891, 0.9095, 0.8253], ["O", 0.477, 0.8689, 0.9478], ["Hf", 0.5809, 0.8408, 0.5332], ["O", 0.4538, 0.0432, 0.7816], ["Hf", 0.3921, 0.4773, 0.7868], ["O", 0.8165, 0.299, 0.4877], ["O", 0.0895, 0.048, 0.9828], ["Si", 0.6383, 0.1157, 0.5184], ["O", 0.8341, 0.3414, 0.9676], ["O", 0.5278, 0.5248, 0.7583], ["Hf", 0.3898, 0.6298, 0.8689], ["O", 0.541, 0.2511, 0.9439], ["O", 0.0813, 0.7329, 0.5431], ["O", 0.1101, 0.421, 0.6824], ["O", 0.1028, 0.9688, 0.8411], ["O", 0.6442, 0.3656, 0.6179]]}, "structure_after_r2scan": {"lattice_angstrom": [[11.81, 0.0, 0.0], [0.0, 11.81, 0.0], [0.0, 0.0, 33.726]], "sites_fractional": [["In", 0.9974, 0.9747, 0.4334], ["In", 0.2586, 0.2329, 0.4455], ["In", 0.9892, 0.5059, 0.4449], ["In", 0.2279, 0.7172, 0.4489], ["In", 0.5199, 0.9817, 0.437], ["In", 0.7323, 0.2283, 0.4387], ["In", 0.5097, 0.4999, 0.4328], ["In", 0.7269, 0.7592, 0.4361], ["P", 0.1253, 0.3706, 0.402], ["P", 0.3795, 0.1128, 0.3986], ["P", 0.1282, 0.8533, 0.3925], ["P", 0.3695, 0.6273, 0.3974], ["P", 0.6285, 0.3643, 0.393], ["P", 0.8787, 0.1225, 0.3968], ["P", 0.625, 0.8732, 0.3844], ["P", 0.8636, 0.6181, 0.3962], ["In", 0.0039, 0.2543, 0.3528], ["In", 0.2464, 0.9931, 0.3527], ["In", 0.992, 0.7411, 0.3511], ["In", 0.2458, 0.4954, 0.3535], ["In", 0.4943, 0.2429, 0.3515], ["In", 0.7571, 0.005, 0.3487], ["In", 0.4901, 0.7438, 0.3491], ["In", 0.7498, 0.4961, 0.3501], ["P", 0.125, 0.125, 0.3064], ["P", 0.375, 0.375, 0.3064], ["P", 0.125, 0.625, 0.3064], ["P", 0.375, 0.875, 0.3064], ["P", 0.625, 0.125, 0.3064], ["P", 0.875, 0.375, 0.3064], ["P", 0.625, 0.625, 0.3064], ["P", 0.875, 0.875, 0.3064], ["In", 0.0, 0.0, 0.2626], ["In", 0.25, 0.25, 0.2626], ["In", 0.0, 0.5, 0.2626], ["In", 0.25, 0.75, 0.2626], ["In", 0.5, 0.0, 0.2626], ["In", 0.75, 0.25, 0.2626], ["In", 0.5, 0.5, 0.2626], ["In", 0.75, 0.75, 0.2626], ["P", 0.125, 0.375, 0.2189], ["P", 0.375, 0.125, 0.2189], ["P", 0.125, 0.875, 0.2189], ["P", 0.375, 0.625, 0.2189], ["P", 0.625, 0.375, 0.2189], ["P", 0.875, 0.125, 0.2189], ["P", 0.625, 0.875, 0.2189], ["P", 0.875, 0.625, 0.2189], ["In", 0.0, 0.25, 0.1751], ["In", 0.25, 0.0, 0.1751], ["In", 0.0, 0.75, 0.1751], ["In", 0.25, 0.5, 0.1751], ["In", 0.5, 0.25, 0.1751], ["In", 0.75, 0.0, 0.1751], ["In", 0.5, 0.75, 0.1751], ["In", 0.75, 0.5, 0.1751], ["P", 0.125, 0.125, 0.1313], ["P", 0.375, 0.375, 0.1313], ["P", 0.125, 0.625, 0.1313], ["P", 0.375, 0.875, 0.1313], ["P", 0.625, 0.125, 0.1313], ["P", 0.875, 0.375, 0.1313], ["P", 0.625, 0.625, 0.1313], ["P", 0.875, 0.875, 0.1313], ["In", 0.994, 0.0069, 0.0866], ["In", 0.2427, 0.257, 0.0876], ["In", 0.9969, 0.5049, 0.0877], ["In", 0.2546, 0.7437, 0.0882], ["In", 0.5024, 0.999, 0.087], ["In", 0.7525, 0.2484, 0.0863], ["In", 0.4932, 0.5076, 0.0867], ["In", 0.747, 0.7576, 0.0864], ["P", 0.1362, 0.3982, 0.0428], ["P", 0.372, 0.1288, 0.0426], ["P", 0.1122, 0.8581, 0.0488], ["P", 0.3846, 0.6435, 0.0401], ["P", 0.6175, 0.3725, 0.0448], ["P", 0.8905, 0.1474, 0.0382], ["P", 0.6352, 0.8947, 0.0398], ["P", 0.8742, 0.6315, 0.0431], ["In", 0.9966, 0.3114, 0.9956], ["In", 0.2242, 0.0035, 0.0146], ["In", 0.0011, 0.7497, 0.995], ["In", 0.2583, 0.5235, 0.9941], ["In", 0.4715, 0.2762, 0.0008], ["In", 0.7761, 0.0113, 0.995], ["In", 0.5167, 0.7695, 0.9941], ["In", 0.7163, 0.5298, 0.0082], ["O", 0.9775, 0.0203, 0.7164], ["O", 0.1094, 0.0205, 0.6431], ["O", 0.7033, 0.4853, 0.5253], ["Si", 0.836, 0.2292, 0.5272], ["O", 0.7621, 0.1102, 0.525], ["O", 0.3406, 0.6378, 0.8052], ["O", 0.4666, 0.4467, 0.548], ["Hf", 0.1115, 0.5686, 0.5272], ["O", 0.2242, 0.0487, 0.7508], ["Si", 0.9524, 0.314, 0.874], ["O", 0.9199, 0.1437, 0.6422], ["O", 0.5766, 0.2383, 0.5297], ["O", 0.7825, 0.4227, 0.7722], ["O", 0.6933, 0.281, 0.6778], ["Si", 0.3445, 0.7603, 0.7804], ["Hf", 0.836, 0.8166, 0.9188], ["O", 0.3987, 0.8398, 0.815], ["O", 0.8513, 0.6238, 0.8056], ["Hf", 0.7821, 0.8136, 0.5986], ["O", 0.6145, 0.1114, 0.4671], ["O", 0.1462, 0.1821, 0.8243], ["Hf", 0.5602, 0.8697, 0.8996], ["O", 0.7459, 0.1087, 0.9425], ["Hf", 0.8029, 0.0686, 0.8793], ["Si", 0.5955, 0.3688, 0.6641], ["O", 0.0803, 0.3567, 0.8815], ["O", 0.9251, 0.295, 0.8287], ["O", 0.181, 0.1754, 0.5775], ["Si", 0.4186, 0.975, 0.822], ["O", 0.4148, 0.68, 0.6657], ["O", 0.5729, 0.9348, 0.6703], ["O", 0.6724, 0.7722, 0.9357], ["O", 0.6128, 0.4281, 0.9094], ["O", 0.8276, 0.6515, 0.4916], ["Hf", 0.7793, 0.2382, 0.6281], ["O", 0.2195, 0.805, 0.7704], ["O", 0.2294, 0.795, 0.5922], ["O", 0.9636, 0.6323, 0.6592], ["Si", 0.6823, 0.8708, 0.6892], ["Si", 0.8892, 0.6593, 0.85], ["O", 0.2291, 0.6657, 0.8887], ["O", 0.4663, 0.3318, 0.6746], ["Hf", 0.1392, 0.9114, 0.7351], ["Si", 0.8619, 0.4487, 0.9388], ["O", 0.297, 0.2946, 0.9025], ["O", 0.4435, 0.5668, 0.9193], ["O", 0.7864, 0.8898, 0.6567], ["O", 0.2016, 0.4417, 0.5537], ["Si", 0.1847, 0.2717, 0.79], ["Si", 0.7016, 0.6072, 0.5052], ["O", 0.6535, 0.7332, 0.6944], ["O", 0.857, 0.8644, 0.9765], ["O", 0.9788, 0.7275, 0.9328], ["Hf", 0.9394, 0.7853, 0.5012], ["O", 0.2598, 0.2342, 0.6598], ["Si", 0.1954, 0.9609, 0.4922], ["O", 0.1057, 0.2539, 0.9484], ["O", 0.2078, 0.4053, 0.7979], ["O", 0.4024, 0.1434, 0.7114], ["Si", 0.8541, 0.5396, 0.7672], ["O", 0.9789, 0.4766, 0.7653], ["O", 0.8682, 0.8609, 0.4533], ["Si", 0.314, 0.8804, 0.567], ["Si", 0.0596, 0.6947, 0.687], ["O", 0.991, 0.5876, 0.869], ["O", 0.9552, 0.8531, 0.6131], ["O", 0.5554, 0.019, 0.5391], ["Hf", 0.6236, 0.6063, 0.9186], ["O", 0.3843, 0.9223, 0.6072], ["Si", 0.3927, 0.2131, 0.6696], ["Hf", 0.8578, 0.0046, 0.7568], ["Hf", 0.3124, 0.7996, 0.6502], ["O", 0.0967, 0.6293, 0.7255], ["O", 0.7039, 0.2008, 0.8728], ["O", 0.182, 0.0795, 0.4685], ["O", 0.6452, 0.6967, 0.5357], ["O", 0.3857, 0.4056, 0.9733], ["O", 0.2564, 0.882, 0.6941], ["O", 0.8551, 0.3963, 0.8939], ["O", 0.0821, 0.2823, 0.757], ["O", 0.4029, 0.4696, 0.8517], ["O", 0.3124, 0.2345, 0.7746], ["Hf", 0.5499, 0.0134, 0.619], ["O", 0.4522, 0.1398, 0.6353], ["Hf", 0.687, 0.2678, 0.9247], ["O", 0.9863, 0.8893, 0.7773], ["O", 0.8254, 0.6021, 0.7262], ["O", 0.5857, 0.6107, 0.978], ["O", 0.0406, 0.324, 0.6032], ["O", 0.3023, 0.0272, 0.8382], ["O", 0.1441, 0.6503, 0.975], ["Hf", 0.5125, 0.6356, 0.7109], ["O", 0.9872, 0.4723, 0.954], ["O", 0.1633, 0.7013, 0.6532], ["O", 0.2399, 0.2889, 0.503], ["Hf", 0.4339, 0.3958, 0.9145], ["O", 0.9342, 0.1907, 0.8957], ["O", 0.295, 0.5015, 0.7359], ["O", 0.4324, 0.747, 0.7446], ["O", 0.1728, 0.0834, 0.8951], ["O", 0.7214, 0.9254, 0.8872], ["O", 0.7325, 0.9263, 0.7299], ["O", 0.626, 0.8723, 0.5902], ["O", 0.2803, 0.8724, 0.4702], ["O", 0.7767, 0.5519, 0.9473], ["O", 0.8681, 0.0029, 0.8242], ["O", 0.3981, 0.3911, 0.4607], ["O", 0.6195, 0.5022, 0.6784], ["Hf", 0.0955, 0.6044, 0.9175], ["O", 0.8337, 0.1653, 0.7591], ["O", 0.7884, 0.2915, 0.5684], ["Si", 0.3454, 0.1126, 0.7531], ["Hf", 0.0079, 0.4623, 0.6341], ["Si", 0.175, 0.3378, 0.9167], ["Hf", 0.0684, 0.7354, 0.6009], ["Hf", 0.9065, 0.3084, 0.7728], ["O", 0.9287, 0.9741, 0.9089], ["O", 0.9698, 0.2078, 0.5301], ["Hf", 0.1329, 0.4663, 0.736], ["O", 0.7672, 0.6621, 0.6187], ["O", 0.6874, 0.1078, 0.6155], ["O", 0.4035, 0.8085, 0.5412], ["O", 0.7826, 0.6717, 0.8806], ["O", 0.5909, 0.8602, 0.4752], ["Si", 0.1781, 0.0662, 0.8478], ["O", 0.2632, 0.5847, 0.4974], ["O", 0.026, 0.4444, 0.5028], ["Hf", 0.9574, 0.9781, 0.6586], ["O", 0.1995, 0.4649, 0.9338], ["O", 0.6307, 0.6091, 0.4625], ["O", 0.8465, 0.4361, 0.6471], ["Hf", 0.1241, 0.1841, 0.6302], ["O", 0.9315, 0.7971, 0.8497], ["O", 0.0621, 0.9144, 0.4904], ["O", 0.8407, 0.8338, 0.5443], ["O", 0.0498, 0.5694, 0.5887], ["O", 0.53, 0.7172, 0.8766], ["Hf", 0.7776, 0.5813, 0.6696], ["O", 0.5114, 0.9794, 0.8565], ["O", 0.0264, 0.8259, 0.6946], ["Hf", 0.1109, 0.2911, 0.5436], ["O", 0.2407, 0.9643, 0.539], ["Hf", 0.0451, 0.0878, 0.929], ["O", 0.0626, 0.6582, 0.4706], ["Hf", 0.3359, 0.4346, 0.5135], ["Hf", 0.615, 0.3789, 0.557], ["Si", 0.9725, 0.9077, 0.8246], ["O", 0.4656, 0.8707, 0.9472], ["Hf", 0.5632, 0.8424, 0.5328], ["O", 0.4377, 0.0423, 0.7801], ["Hf", 0.3758, 0.4776, 0.7861], ["O", 0.8047, 0.2986, 0.4871], ["O", 0.0901, 0.0369, 0.9803], ["Si", 0.6256, 0.1171, 0.5163], ["O", 0.8134, 0.3406, 0.9653], ["O", 0.5094, 0.5237, 0.7562], ["Hf", 0.3777, 0.6318, 0.8679], ["O", 0.5267, 0.251, 0.9418], ["O", 0.0619, 0.7334, 0.5421], ["O", 0.0908, 0.4202, 0.6816], ["O", 0.0882, 0.9649, 0.8394], ["O", 0.6211, 0.3659, 0.6161]]}, "definitions": "The barrier for holes is the channel's valence edge less the insulator's, and that for electrons is the insulator's conduction edge less the channel's. By our own rule, the glass's valence edge passes over one filled level for every 20 anions, which in oxides usually puts it 0.2 to 0.7 eV under the highest, and with nitrogen can put it further. Its conduction edge passes over up to as many empty levels that are spread over fewer than ten atoms.", "run_times": ["r²SCAN and HSE06 on the channel's crystal in our DFT code (8 atoms): 28 s on 16 vCPUs (AMD EPYC).", "melt, quench and vibrations of the glass with PET-MAD, 6 runs (105 atoms): 1,187 to 1,259 s each on 4 vCPUs (Intel Xeon).", "r²SCAN relaxation of the glass in our DFT code, 6 runs (105 atoms): 178 to 429 s each on 16 vCPUs (AMD EPYC, Intel Xeon).", "levels of the glass in our DFT code, once with HSE06 and twice with dielectric-dependent PBE0, 6 runs (105 atoms): 356 to 573 s each on 16 vCPUs (AMD EPYC, Intel Xeon).", "melt and quench of the insulator on the channel with PET-MAD, 10 runs (250 atoms): 572 to 1,605 s each on 16 vCPUs (AMD EPYC, Intel Xeon).", "r²SCAN relaxation of the stack in our DFT code, 10 runs (250 atoms): 247 to 760 s each on 16 vCPUs (AMD EPYC, Intel Xeon)."]}